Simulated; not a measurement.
{"formula": "Hf2AsSe2", "space_group": "R-3m", "property": "optical response and colour of a metal", "method": {"name": "r²SCAN+rVV10", "program": "dft", "known_error": "In our tests on 21 metals, its reflectance near 633 nm missed the measured one by 4 percentage points in the median, but by 19 to 28 in copper, TiN and AuAl₂, and in an earlier test by 38 in VN."}, "notes": ["The spectrum is that of independent particles, without local fields or spin–orbit coupling. The free electrons' damping isn't calculated, but taken as 0.1 eV. The transitions between bands are smeared by 0.1 eV, and their lifetimes, which would smooth peaks and dips, are left out.", "A reflectance is a flat surface's at normal incidence, and the colour is that of its mirror reflection in daylight. They and ε are means over polarisations. The film is free-standing and has that mean ε, and the sunlight is AM1.5G. The sphere is far smaller than the wavelength, and a value for a range is a mean over photon energy. The dip is the lowest clear local minimum from 390 to 750 nm, and its place is only rough.", "Local fields would change ε most for light polarised perpendicular to its layers.", "The lowest plasmon is taken as the first energy at which ε₁ rises through zero with an ε₂ under 2, or under 5 if that zero is sharp. The strongest peak of energy loss can lie far higher. Over 8 eV ε₁ often grazes zero, so the plasmon can be many eV wide, and another zero could have counted. Its energy hasn't been tested against measurement."], "structure": {"cell": {"a": 3.758, "c": 27.956}, "sites": [["Hf", "6c", 0, 0, 0.3901], ["As", "3a", 0, 0, 0], ["Se", "6c", 0, 0, 0.2211]], "relaxed_in": "r²SCAN+rVV10", "starting_structure": "a calculated one from the Alexandria database"}, "values": {"unscreened_plasma_energy_of_free_electrons_eV": 3.72, "least_unscreened_plasma_energy_over_polarisations_eV": 1.24, "polarisation_of_plasmon_and_onset": "across c", "lowest_plasmon_eV": 19.43, "interband_onset_eV": 0.81, "reflectance_percent": {"450 nm": 31, "550 nm": 21, "633 nm": 36, "650 nm": 41}, "permittivity_at_633_nm": {"ε1": -0.41, "ε2": 6.8}, "dip_in_reflectance": {"wavelength_nm": 570, "reflectance_percent": 19}, "interband_ε2": {"0.5 eV": 0.0, "0.75 eV": 0.27, "1 eV": 6.1, "1.25 eV": 9.6, "1.5 eV": 17, "2 eV": 5.7, "3 eV": 7.8, "5 eV": 9.8}, "plasmonic_quality_−ε1/ε2_at_633_nm": 0.06, "colour_CIELAB": {"L*": 56, "a*": 14, "b*": -10, "C*": 17}, "sunlight_absorbed_by_an_opaque_piece_percent": 59, "daylight_through_a_10_nm_film_percent": 63, "width_of_hyperbolic_range_eV": 0.51, "absorption_of_a_small_sphere_in_water_um2_per_um3": {"400 to 700 nm": 13, "700 to 1350 nm": 7.8}, "mean_interband_ε2_from_800_to_2500_nm": 6.5}, "ground_state": {"method": "r²SCAN+rVV10", "program": "dft", "energy_above_hull_meV_per_atom": 25, "magnetic_order": "none"}, "notes_on_the_results": {"notes": ["The free electrons' plasma energy is 3.72 eV (4.5 across c and 1.2 along c). The plasmon is given for light polarised across c, where the crystal conducts best. That polarisation's ε₁ first rises through zero at 0.95 eV, but with an ε₂ of 7.8 that is too damped to count as a plasmon. The lowest zero that is sharp, or has little loss, is the plasmon at 19.43 eV.", "Up to 8 eV, the mean ε₂ of the transitions between bands has local peaks of 17 at 1.6 eV, 12 at 4.0 eV and 11 at 5.4 eV. For light polarised across c, the ε₂ of the transitions between bands first reaches 1 at 0.81 eV. A clear window, in which it stays under 1 just above the plasmon, is looked for only where the plasmon lies under 5 eV.", "At 633 nm, by axis, ε is 0.14 + 5.6i across c and −1.5 + 9.2i along c. Depending on the polarisation, it reflects 32% across c and 45% along c, a contrast of 12 points by the unrounded values.", "Between 0.5 and 5 eV, a small sphere of it in water absorbs with its most prominent peak at 1.98 eV, where its cross-section for each volume is 25 μm² per μm³ and ε is 0.46 + 5.3i for the polarisation that absorbs most. By 5 eV that cross-section has risen further, to 37. The sphere's plasmon needs ε₁ near −3.5 and a small ε₂.", "From 0.35 eV to 0.86 eV the crystal is hyperbolic: ε₁ is negative for one polarisation and positive for another, and in both larger in size than ε₂. The loss matters least at 0.60 eV, where ε is −38 + 9.0i across c and 13 + 0.69i along c. Its lower end is set by the positive ε₁, and just beyond it ε is 3.5 + 3.6i along c. Its upper end is set by the negative ε₁, and just beyond it ε is −5.0 + 5.3i across c."]}, "run_times": {"this_property": ["r²SCAN+rVV10 single point with independent-particle optics (5 atoms, 675 k-points, 93 bands, k·p interpolation between the k-points): 62 s on 4 vCPUs (AMD EPYC)."]}}